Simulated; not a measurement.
{"formula": "Fe3Ge", "space_group": "Pm-3n", "property": "magnetic moments under pressure", "method": {"name": "r²SCAN, from cells of slightly less and more volume with the shape and atoms relaxed, at 0 K", "program": "dft", "known_error": "In our tests of r²SCAN on three strongly magnetic metals, the net moment's fall with pressure was within 12% of the measured one in two of them, but three times too small in YFe₂, and in 29 crystals whose d ln m/d ln V was 1 or more, another meta-GGA found no magnetic order in half, and typically differed by a factor of two in the rest."}, "notes": ["The remaining notes are on the crystal's structure and ground state.", "r²SCAN puts the magnetic metals Cr, Fe and Co too low in energy beside many of their compounds, so one that has been made can seem unstable, most of all where that element is among its competing phases.", "r²SCAN can give a metal moments that are too large, or that the real one lacks, and can choose the wrong order."], "caution": "Some of these results are doubtful; see the notes after them.", "structure": {"cell": {"a": 4.629}, "sites": [["Fe", "6c", 0.25, 0, 0.5], ["Ge", "2a", 0, 0, 0]], "relaxed_in": "r²SCAN", "starting_structure": "a calculated one from the Alexandria database"}, "values": {"log_moment_slope_with_log_volume": 0.61, "hydrostatic_bulk_modulus_GPa": 154}, "ground_state": {"method": "r²SCAN", "program": "dft", "energy_above_hull_meV_per_atom": 6, "magnetic_order": "ferromagnetic"}, "notes_on_the_results": {"notes": ["With 2% less and more volume (steps of 0.02 in ln V), and the shape and atoms relaxed, in the same magnetic order, the pressure changes by +3.18 and −2.97 GPa, which is a bulk modulus of 154 GPa.", "The integral of the spin density's size, which is 2.23 μB per atom, changes by −1.26% when squeezed and by +1.17% when stretched, so d ln m/d ln V is 0.61. The net moment changes by −0.096 and +0.083 μB per formula unit.", "Its elastic constants give a hydrostatic bulk modulus of 163 GPa instead, so the modulus and any slopes are rough.", "The remaining notes are on the crystal's structure and ground state.", "The crystal lies 6 meV per atom above another structure of this formula, one from the Materials Project in space group Pm-3m."]}, "run_times": {"this_property": ["r²SCAN relaxation in a fixed cell, 3 runs (8 atoms, 864 k-points, spin-polarised, 1 step): 7 to 8 s each on 16 vCPUs, summing to 23 s."]}}